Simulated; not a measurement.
{"formula": "Ta3NbSe2", "space_group": "P4mm", "property": "Bader charges", "method": {"name": "r²SCAN+rVV10, with Bader's analysis of the density", "program": "our DFT code", "known_error": "In our tests on over 100 crystals, our DFT code's and VASP's mean charges of an element differed by 0.01 e in the median, and by about 0.3 e at most, in perchlorates, where our DFT code's match a calculation with all the electrons."}, "notes": ["Sites are numbered by element in the order of the structure's list, and are given only where an element's atoms differ by 0.05 e or more.", "A Bader charge is not an oxidation state: in a salt it's usually smaller, and in an alloy it also counts how the atoms share the space.", "Our own script averages the atoms' charges, and gives any maximum of the density on a bond between two like atoms of a non-metal or metalloid to those atoms.", "Electrons between the atoms, as in an electride, count as an atom's unless the density has a maximum there.", "The values leave out spin–orbit coupling."], "values": {"mean_charges_e": {"Ta": 0.4, "Nb": 0.72, "Se": -0.96}, "charges_of_unlike_sites_e": {"Ta1": 0.27, "Ta2": 0.67, "Ta3": 0.26}, "mean_basin_volumes_Å3": {"Ta": 16.7, "Nb": 15.7, "Se": 23.6}}, "structure": {"cell": {"a": 3.372, "c": 9.945}, "sites": [["Ta", "1a", 0, 0, 0], ["Ta", "1a", 0, 0, 0.3169], ["Ta", "1b", 0.5, 0.5, 0.1536], ["Nb", "1b", 0.5, 0.5, 0.8326], ["Se", "1a", 0, 0, 0.7157], ["Se", "1b", 0.5, 0.5, 0.4388]], "relaxed_in": "r²SCAN+rVV10", "starting_structure": "a calculated one, made by putting other elements into a structure from the Materials Project or the Crystallography Open Database and relaxing it with the learned potential PET-OMat"}, "ground_state": {"method": "r²SCAN+rVV10", "program": "our DFT code", "energy_above_hull_meV_per_atom": 7, "magnetic_order": "none"}, "run_times": {"this_property": ["Our DFT code, r²SCAN+rVV10 single point with Bader charges (6 atoms, 768 k-points): 34 s on 4 vCPUs (AMD EPYC)."]}}